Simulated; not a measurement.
{"formula": "Na4BeCl6", "space_group": "Cc", "property": "electric field gradients and quadrupole couplings", "method": {"name": "r²SCAN+rVV10", "program": "dft", "known_error": "In our tests on 74 crystals, 83 quadrupole couplings of various elements lay typically 10% from the measured ones, and within 25% four times in five, though small ones can be far off."}, "notes": ["The gradients are for atoms at rest. Vzz is the tensor's principal value of largest size. A coupling is the size of eQVzz/h, for the isotope's tabulated quadrupole moment Q (Stone, IAEA, INDC(NDS)-0833, 2021). A site's number counts its element's sites in the structure's order.", "The remaining notes are on the crystal's structure and ground state.", "The gap of a halide in r²SCAN+rVV10 is typically 25 to 35% too narrow, by our tests."], "caution": "Some of these results are doubtful; see the notes after them.", "values": {"sites": {"Na1": {"Vzz_1e21_V_per_m2": -0.51, "asymmetry": 0.67, "isotope": "23Na", "quadrupole_coupling_size_MHz": 1.28, "highest_NQR_line_MHz": 0.688}, "Na2": {"Vzz_1e21_V_per_m2": 0.57, "asymmetry": 0.62, "isotope": "23Na", "quadrupole_coupling_size_MHz": 1.44, "highest_NQR_line_MHz": 0.765}, "Na3": {"Vzz_1e21_V_per_m2": -0.78, "asymmetry": 0.9, "isotope": "23Na", "quadrupole_coupling_size_MHz": 1.97, "highest_NQR_line_MHz": 1.11}, "Na4": {"Vzz_1e21_V_per_m2": -0.7, "asymmetry": 0.78, "isotope": "23Na", "quadrupole_coupling_size_MHz": 1.76, "highest_NQR_line_MHz": 0.964}, "Be": {"Vzz_1e21_V_per_m2": -0.115, "asymmetry": 0.68, "isotope": "9Be", "quadrupole_coupling_size_MHz": 0.148, "highest_NQR_line_MHz": 0.079}, "Cl1": {"Vzz_1e21_V_per_m2": 7.72, "asymmetry": 0.17, "Vzz_axis": "towards a neighbouring Be", "isotope": "35Cl", "quadrupole_coupling_size_MHz": 15.3, "highest_NQR_line_MHz": 7.66}, "Cl2": {"Vzz_1e21_V_per_m2": 7.64, "asymmetry": 0.14, "Vzz_axis": "towards a neighbouring Be", "isotope": "35Cl", "quadrupole_coupling_size_MHz": 15.1, "highest_NQR_line_MHz": 7.57}, "Cl3": {"Vzz_1e21_V_per_m2": 7.53, "asymmetry": 0.12, "Vzz_axis": "towards a neighbouring Be", "isotope": "35Cl", "quadrupole_coupling_size_MHz": 14.9, "highest_NQR_line_MHz": 7.45}, "Cl4": {"Vzz_1e21_V_per_m2": -1.03, "asymmetry": 0.35, "Vzz_axis": "at 28° to its shortest bond (to Na)", "isotope": "35Cl", "quadrupole_coupling_size_MHz": 2.04, "highest_NQR_line_MHz": 1.04}, "Cl5": {"Vzz_1e21_V_per_m2": 8.88, "asymmetry": 0.19, "Vzz_axis": "towards a neighbouring Be", "isotope": "35Cl", "quadrupole_coupling_size_MHz": 17.6, "highest_NQR_line_MHz": 8.83}, "Cl6": {"Vzz_1e21_V_per_m2": -2.24, "asymmetry": 0.27, "Vzz_axis": "at 58° to its shortest bond (to Na)", "isotope": "35Cl", "quadrupole_coupling_size_MHz": 4.42, "highest_NQR_line_MHz": 2.24}}}, "structure": {"cell": {"a": 12.739, "b": 6.978, "c": 13.106, "beta": 112.2}, "sites": [["Na", "4a", 0, 0.1265, 0], ["Na", "4a", 0.1211, 0.301, 0.3387], ["Na", "4a", 0.2869, 0.338, 0.6899], ["Na", "4a", 0.3435, 0.1315, 0.0036], ["Be", "4a", 0.0525, 0.2427, 0.7437], ["Cl", "4a", 0.0773, 0.4763, 0.6583], ["Cl", "4a", 0.1314, 0.3032, 0.9078], ["Cl", "4a", 0.1327, 0.0166, 0.707], ["Cl", "4a", 0.3097, 0.2377, 0.5065], ["Cl", "4a", 0.3852, 0.2934, 0.2024], ["Cl", "4a", 0.4464, 0.2967, 0.8881]], "relaxed_in": "r²SCAN+rVV10", "starting_structure": "a calculated one from the Alexandria database"}, "ground_state": {"method": "r²SCAN+rVV10", "program": "dft", "energy_above_hull_meV_per_atom": 60, "magnetic_order": "none"}, "notes_on_the_results": {"notes": ["By Löwdin's projections, Cl1's p orbital along the axis of Vzz holds 1.73 electrons, and the two across it 1.91 each on average; Cl2's p orbital along the axis of Vzz holds 1.73 electrons, and the two across it 1.91 each on average; Cl5's p orbital along the axis of Vzz holds 1.72 electrons, and the two across it 1.91 each on average. These counts move charge from anions to cations, so they compare only between sites with like neighbours, and to about 0.03 electron. In our tests an imbalance of under 0.2 electron followed the gradient poorly.", "Where the asymmetry is near 1, Vzz's sign and axis say little."]}, "run_times": {"this_property": ["r²SCAN+rVV10 single point with electric field gradients (22 atoms, 81 k-points): 32 s on 16 vCPUs (Intel Xeon).", "r²SCAN+rVV10 single point (22 atoms, 81 k-points): 29 s on 16 vCPUs (Intel Xeon).", "Together these used 16 vCPU-minutes."]}}